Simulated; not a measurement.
{"formula": "RbK3H4", "space_group": "Pm-3m", "property": "refractive index and optical absorption", "method": {"name": "r²SCAN by independent particles, moved to HSE06's gap, without excitons, local fields, phonons or spin–orbit coupling", "program": "dft", "known_error": "In our tests on 54 crystals with direct gaps over 1.2 eV, it missed the refractive index measured below the gap by 3% on average, while Abbe numbers were about a quarter too high, and absorption near the edge was often only half the measured."}, "notes": ["The remaining notes are on the crystal's structure and ground state.", "The gap in r²SCAN is typically 20 to 30% too narrow, by our tests."], "structure": {"cell": {"a": 5.758}, "sites": [["Rb", "1a", 0, 0, 0], ["K", "3c", 0, 0.5, 0.5], ["H", "1b", 0.5, 0.5, 0.5], ["H", "3d", 0.5, 0, 0]], "relaxed_in": "r²SCAN", "starting_structure": "a calculated one from the Alexandria database"}, "values": {"refractive_index_at_long_wavelengths": 1.59, "electronic_permittivity": 2.52, "refractive_index_at_589_nm": 1.63, "abbe_number": 18, "onset_of_direct_absorption_at_1_per_μm_eV": 4.15, "onset_above_band_gap_eV": 0.0, "onset_of_direct_absorption_at_10_per_μm_eV": 4.46, "direct_absorption_at_589_nm_per_μm": 0, "efficiency_of_an_ideal_solar_cell_0.5_μm_thick_by_direct_absorption_percent": 0.0}, "ground_state": {"method": "r²SCAN", "program": "dft", "energy_above_hull_meV_per_atom": 7, "magnetic_order": "none"}, "notes_on_the_results": {"notes": ["Every transition is moved up by 0.60 eV, which makes the least direct gap 4.14 eV, as in HSE06. That is also its band gap.", "The transition across r²SCAN's least direct gap, at R, is allowed: its Kane energy 2|p|²/m is 1.54 eV, as a mean over polarisations. Several states lie at each end, and the Kane energy is summed over those at one end.", "Up to 11 eV, the mean ε₂, smoothed by 0.1 eV, has peaks of 3.2 at 6.8 eV, 3.0 at 8.8 eV and 1.2 at 10.4 eV.", "The onsets share the error of HSE06's gap. In our tests on crystals other than halides to which it gave 4 to 6 eV, HSE06 missed 14 measured band gaps by 0.4 eV on average, nearly always too narrow, and 28 edges of absorption by as much, either way."]}, "run_times": {"this_property": ["HSE06 single point (8 atoms, 32 k-points): 3 s on 16 vCPUs (AMD EPYC).", "r²SCAN single point with independent-particle optics (8 atoms, 5×5×5 k-mesh, 56 bands, k·p interpolation between the k-points): 17 s on 4 vCPUs (Intel Xeon).", "r²SCAN single point with independent-particle optics (8 atoms, 5×5×5 k-mesh, 1 k-point for the optics, 19 empty bands): 6 s on 4 vCPUs (Intel Xeon).", "Together these used 2.3 vCPU-minutes."]}}